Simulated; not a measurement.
{"formula": "ScFeSi", "space_group": "Pnma", "property": "Raman spectrum", "method": {"name": "harmonic modes at Γ, from force constants by displacements in r²SCAN", "program": "The DFT code, with our own scripts for the modes and their symmetries", "known_error": "In our tests on 8 metals, half of 23 measured Raman lines were met within 2.1%, but three were 13 to 15% off."}, "notes": ["Only a few kinds of bond are examined in naming a mode's motion, so it may also stretch others.", "The lines' areas aren't calculated.", "The magnetic order has less symmetry than the atoms, and the modes are averaged over its domains, so any splitting that it causes is left out.", "Scattering by magnons is left out.", "The k-points can move a metal's low modes far: in our tests a denser mesh raised one by half in one metal, and made a large imaginary one real in another.", "The remaining notes are on the crystal's structure and ground state.", "r²SCAN can give a metal moments that are too large, or that the real one lacks, and can choose the wrong order."], "caution": "Some of these results are doubtful; see the notes after them.", "structure": {"cell": {"a": 6.605, "b": 3.663, "c": 7.626}, "sites": [["Sc", "4c", -0.0315, 0.25, 0.177], ["Fe", "4c", 0.3676, 0.25, 0.9407], ["Si", "4c", 0.2305, 0.25, 0.6248]], "relaxed_in": "r²SCAN", "starting_structure": "a calculated one from the Materials Project"}, "values": {"lines_allowed_by_symmetry": 18, "strongest_line_cm-1": null, "strongest_line_percent_of_area": null, "strongest_line_efficiency_1e-9_per_cm_per_sr": null, "total_efficiency_1e-9_per_cm_per_sr": null, "lines": [{"frequency_cm-1": 126, "symmetry": "Ag", "kinetic_energy_and_motion": "Fe 53%, Sc 27%, Si 19%"}, {"frequency_cm-1": 158, "symmetry": "B1g", "kinetic_energy_and_motion": "Sc 45%, Fe 33%, Si 22%"}, {"frequency_cm-1": 163, "symmetry": "Ag", "kinetic_energy_and_motion": "Sc 47%, Si 31%, Fe 22%"}, {"frequency_cm-1": 168, "symmetry": "B3g", "kinetic_energy_and_motion": "Fe 84%, Si 16%"}, {"frequency_cm-1": 177, "symmetry": "B2g", "kinetic_energy_and_motion": "Fe 63%, Si 18%, Sc 18%; stretches Fe–Si"}, {"frequency_cm-1": 193, "symmetry": "B2g", "kinetic_energy_and_motion": "Fe 49%, Sc 36%"}, {"frequency_cm-1": 208, "symmetry": "B1g", "kinetic_energy_and_motion": "Fe 62%, Sc 37%"}, {"frequency_cm-1": 220, "symmetry": "Ag", "kinetic_energy_and_motion": "Sc 66%, Fe 31%"}, {"frequency_cm-1": 229, "symmetry": "B2g", "kinetic_energy_and_motion": "Fe 54%, Sc 42%"}, {"frequency_cm-1": 230, "symmetry": "B3g", "kinetic_energy_and_motion": "Sc 100%"}, {"frequency_cm-1": 235, "symmetry": "Ag", "kinetic_energy_and_motion": "Fe 72%, Sc 25%"}, {"frequency_cm-1": 253, "symmetry": "B2g", "kinetic_energy_and_motion": "Sc 71%, Fe 22%"}, {"frequency_cm-1": 311, "symmetry": "B2g", "kinetic_energy_and_motion": "Si 68%, Sc 29%; stretches Fe–Si"}, {"frequency_cm-1": 329, "symmetry": "Ag", "kinetic_energy_and_motion": "Si 75%, Fe 17%; stretches Fe–Si"}, {"frequency_cm-1": 337, "symmetry": "B2g", "kinetic_energy_and_motion": "Si 89%"}, {"frequency_cm-1": 364, "symmetry": "B3g", "kinetic_energy_and_motion": "Si 84%, Fe 16%; stretches Fe–Si"}, {"frequency_cm-1": 366, "symmetry": "Ag", "kinetic_energy_and_motion": "Si 68%, Sc 27%"}, {"frequency_cm-1": 383, "symmetry": "B1g", "kinetic_energy_and_motion": "Si 77%, Sc 18%; stretches Fe–Si"}], "optical_modes_by_where_symmetry_allows_them": {"Raman": "6Ag + 3B1g + 6B2g + 3B3g", "infrared": "5B1u + 2B2u + 5B3u", "neither Raman nor infrared": "3Au"}}, "ground_state": {"method": "r²SCAN", "program": "dft", "energy_above_hull_meV_per_atom": 0, "magnetic_order": "antiferromagnetic"}, "notes_on_the_results": {"notes": ["In r²SCAN the crystal has no gap, so any laser would be in resonance.", "A separate calculation of its harmonic spectrum, by frozen waves, found no imaginary mode at its own wavevectors.", "The remaining notes are on the crystal's structure and ground state.", "The crystal's relaxation moved far from the starting structure.", "In its magnetic order, a distortion shifts atoms by up to 0.02 Å, which is averaged out in the structure that is given."]}, "run_times": {"this_property": ["r²SCAN finite-difference Γ-point phonons with their ground state (24 atoms, 240 k-points, spin-polarised): 2.2 h on 16 vCPUs (AMD EPYC)."]}}